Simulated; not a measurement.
{"material": "amorphous SiO₂/largely crystalline HfO₂ with an oxide layer of 50% Li and 50% Lu", "family": "dipole layers between amorphous silica and largely crystalline hafnia", "design": {"dopant": "Li", "codopant": "Lu", "share": 50}, "added_cations_1e14_per_cm2": {"Li": 3.63, "Lu": 3.63}, "method": "Learned potentials made this structure. NEP89 quenched the two films, and PET-MAD relaxed them, and then, with every mass set to 25 u, melted the middle of the stack at 5000 K, held it at 3200 K for 4.5 ps, cooled it to 1400 K in 9 ps and then to 100 K, and relaxed it. r²SCAN at 500 eV (PAW, Γ point, dipole correction) then relaxed it for up to 12 steps, towards 0.12 eV/Å. Atoms tagged 0 stayed where the potentials put them, and those tagged 2 moved as one body. The undoped stacks' and crystalline oxides' values were calculated beforehand in the DFT code, with the same PAW files. A threshold shift is the vacuum step of a blank, which is the same stack with a layer of HfO₂, less this stack's.", "check_against_measurements": "This method missed its check: for six elements, differences between mean shifts were 0.32 V off, where 0.25 was allowed and predicting no change gives 0.44. That supports a large change's direction, and not its size. The other quantities are unchecked. No measured shift was compared for Li. No measured shift was compared for Lu.", "limits": "There is no silicon channel, gate metal or fixed charge, and the layer was put at the interface by hand. The potentials have no explicit long-range electrostatics. PET-MAD's energies favour large dipoles more than r²SCAN's do, so it probably exaggerates differences between layers. The slab's free faces can set its gap. The melt's height is fixed by an assumed volume for each oxide, which the added thickness mostly repeats.", "note": "This is one small glass. Its step scatters from glass to glass by 0.6 to 1.2 V, depending on the layer, so only the mean of many is a prediction. A state's shares are as the DFT code divides it among the atoms, and another division would give other shares.", "zero_of_the_shifts": "The blank only adds HfO₂ to HfO₂, which should shift nothing, yet its vacuum step lies 0.26 ± 0.05 V from that of the stack with no layer, for an unknown cause. So the zero of these shifts is unsure by about that much, and those from the blank were mostly more negative than the measured ones.", "threshold_shift_of_all_cells_V": {"mean": -0.632, "standard_error": 0.084, "cells": 128, "mean_from_the_stack_with_no_layer": -0.367}, "r2SCAN": {"vacuum_step_hafnia_less_silica_eV": -2.05, "slab_gap_eV": 4.083, "highest_filled_state_shares": {"O": 0.86, "Si": 0.03, "Hf": 0.01, "Li": 0.0, "Lu": 0.11}, "lowest_empty_state_shares": {"O": 0.39, "Si": 0.0, "Hf": 0.61, "Li": 0.0, "Lu": 0.0}, "threshold_shift_V": 0.948, "largest_force_left_eV_per_angstrom": 0.103, "dopants": {"Li": {"effective_coordination_number": 3.64, "oxygen_bond_angstrom": 2.025, "share_of_its_oxygens_on_Si": 0.77, "share_of_its_oxygens_on_Hf": 0.46}, "Lu": {"effective_coordination_number": 4.98, "oxygen_bond_angstrom": 2.183, "share_of_its_oxygens_on_Si": 0.75, "share_of_its_oxygens_on_Hf": 0.38}}, "Si_O_Si_bridges": 39, "oxygens_on_one_Si": 18, "O_O_bonds": 0}, "structure_from_the_learned_potentials": {"cell_angstrom": [10.5, 10.5, 28.0], "elements": "O Si O Si O O Si Si O Si O Si O O O O Si O O O O Si Si O O O Si O O O O O Si O O O O Si O O O O Si O O Si Si Si O O O Si O O Si O O O O O O Si Si O O O O O Si Si Si Si O O O O O Hf O Hf O Hf O O O O Hf O O O Hf O O O Hf Hf O O O O O Hf O O O Hf O O O O O Hf Hf Hf Hf Hf Hf O O Hf O O O O Hf Hf O Hf O O Hf O Hf O O O O Hf Hf Hf O O O O Li Li O O Lu Lu O O O Li Lu O Li Lu O O", "tags": "1100011110000011101010000110011010101000100101000000110010011111111111001212111211112212122112111112212212221221121221222122121222221111221212111111111111111111", "positions_angstrom": [[1.851, 3.28, 15.369], [6.679, 5.248, 12.428], [5.775, 4.204, 5.547], [0.482, 7.724, 6.191], [7.397, 4.171, 7.557], [2.39, 0.79, 9.17], [6.12, 1.171, 10.371], [3.022, 2.134, 15.241], [6.55, 5.46, 10.795], [7.151, 4.893, 6.11], [1.87, 5.605, 8.426], [2.647, 4.184, 8.436], [4.549, 8.046, 6.448], [10.038, 4.964, 7.422], [6.818, 2.45, 9.606], [8.288, 4.993, 12.698], [6.177, 6.759, 9.911], [0.224, 9.252, 5.646], [7.518, 7.716, 9.797], [6.677, 8.81, 7.561], [4.506, 1.557, 10.538], [1.114, 0.074, 6.099], [10.056, 5.0, 5.791], [2.691, 8.866, 8.352], [0.391, 0.531, 7.467], [4.077, 2.46, 14.044], [2.901, 1.838, 10.294], [0.072, 7.45, 7.766], [1.223, 1.496, 5.318], [10.381, 5.993, 10.001], [9.976, 0.359, 12.519], [8.544, 4.627, 5.286], [2.266, 9.719, 9.626], [0.797, 4.043, 5.31], [1.712, 1.524, 11.456], [3.434, 2.932, 5.602], [6.628, 10.279, 9.618], [5.918, 7.465, 7.08], [4.088, 4.281, 7.701], [10.306, 6.548, 5.308], [2.446, 0.625, 15.031], [8.363, 1.619, 7.652], [0.286, 5.98, 8.447], [9.924, 2.817, 11.918], [2.669, 10.062, 6.152], [5.628, 3.014, 14.155], [9.507, 0.617, 8.274], [7.537, 9.067, 8.907], [5.611, 6.534, 8.372], [2.092, 7.518, 6.139], [8.942, 9.605, 8.379], [4.738, 3.371, 6.504], [6.786, 1.094, 11.808], [9.926, 1.119, 9.825], [7.131, 2.637, 8.042], [1.788, 3.089, 7.564], [9.152, 6.569, 14.843], [5.706, 2.26, 7.275], [6.842, 6.506, 6.142], [5.076, 7.517, 10.798], [6.227, 6.449, 13.362], [0.0, 1.439, 11.35], [4.045, 8.432, 11.594], [3.548, 9.592, 10.609], [2.763, 3.425, 9.882], [2.732, 7.659, 12.168], [4.525, 9.322, 12.874], [0.99, 9.119, 10.373], [9.557, 9.652, 13.561], [9.458, 5.345, 13.819], [1.808, 2.898, 5.926], [3.081, 8.616, 6.786], [0.31, 8.605, 13.327], [2.181, 9.112, 22.71], [9.189, 0.626, 18.955], [5.681, 9.11, 22.706], [2.382, 8.39, 15.359], [0.427, 6.989, 18.517], [9.193, 8.224, 18.86], [3.932, 2.713, 22.272], [0.04, 3.249, 17.626], [3.912, 1.421, 18.518], [9.528, 4.079, 14.878], [3.89, 5.221, 17.201], [3.934, 4.182, 20.881], [7.434, 4.181, 20.89], [5.854, 4.306, 17.301], [2.19, 6.669, 22.654], [2.397, 8.0, 18.315], [0.431, 4.185, 20.893], [7.431, 2.708, 22.276], [0.274, 8.319, 16.955], [5.718, 0.273, 19.038], [9.181, 6.668, 22.661], [3.902, 6.678, 18.62], [0.587, 1.604, 18.636], [5.834, 9.157, 15.216], [7.374, 5.724, 16.922], [2.092, 5.551, 19.058], [2.185, 3.861, 22.702], [7.435, 1.456, 20.69], [5.87, 9.554, 17.112], [3.94, 6.71, 20.695], [0.424, 1.459, 20.695], [2.302, 2.793, 18.717], [5.684, 5.3, 21.178], [0.429, 9.431, 20.896], [7.434, 6.709, 20.699], [6.593, 1.761, 14.365], [3.93, 9.43, 20.889], [9.179, 3.86, 22.71], [9.224, 4.6, 16.836], [2.048, 4.173, 17.26], [3.933, 7.962, 22.282], [2.081, 9.511, 16.914], [0.431, 7.964, 22.289], [9.181, 5.301, 21.185], [2.184, 0.271, 19.056], [5.683, 1.417, 22.642], [7.432, 7.961, 22.286], [3.93, 1.456, 20.69], [0.519, 0.365, 17.095], [7.434, 9.428, 20.891], [5.683, 6.666, 22.655], [9.25, 9.686, 17.185], [0.43, 2.713, 22.28], [5.531, 2.755, 18.587], [5.682, 0.044, 21.172], [0.434, 6.711, 20.704], [9.179, 9.112, 22.714], [2.18, 0.048, 21.178], [5.679, 3.858, 22.702], [7.524, 7.0, 18.533], [5.77, 5.551, 19.051], [7.792, 3.272, 17.528], [9.2, 5.639, 18.856], [2.18, 1.421, 22.646], [9.18, 0.048, 21.179], [7.303, 1.644, 18.601], [2.184, 5.301, 21.18], [3.974, 10.297, 17.207], [9.178, 1.418, 22.653], [7.427, 0.379, 17.076], [5.514, 7.932, 18.272], [7.98, 2.492, 12.447], [9.918, 4.583, 11.283], [8.046, 9.062, 13.255], [3.755, 2.412, 16.689], [7.269, 7.581, 14.762], [6.311, 10.402, 13.463], [5.983, 3.812, 12.76], [9.433, 9.962, 15.15], [7.656, 8.317, 16.901], [0.44, 3.128, 13.933], [0.726, 7.338, 11.538], [0.239, 5.62, 12.899], [0.5, 7.438, 15.2], [2.421, 9.448, 13.651], [5.768, 4.06, 15.369], [0.581, 5.652, 16.923]]}, "structure_after_r2SCAN": {"cell_angstrom": [10.5, 10.5, 28.0], "elements": "O Si O Si O O Si Si O Si O Si O O O O Si O O O O Si Si O O O Si O O O O O Si O O O O Si O O O O Si O O Si Si Si O O O Si O O Si O O O O O O Si Si O O O O O Si Si Si Si O O O O O Hf O Hf O Hf O O O O Hf O O O Hf O O O Hf Hf O O O O O Hf O O O Hf O O O O O Hf Hf Hf Hf Hf Hf O O Hf O O O O Hf Hf O Hf O O Hf O Hf O O O O Hf Hf Hf O O O O Li Li O O Lu Lu O O O Li Lu O Li Lu O O", "tags": "1100011110000011101010000110011010101000100101000000110010011111111111001212111211112212122112111112212212221221121221222122121222221111221212111111111111111111", "positions_angstrom": [[2.056, 3.672, 15.072], [6.936, 5.296, 12.364], [5.775, 4.204, 5.547], [0.482, 7.724, 6.191], [7.397, 4.171, 7.557], [2.491, 0.836, 9.137], [6.18, 1.179, 10.381], [3.176, 2.489, 14.949], [6.636, 5.442, 10.753], [7.151, 4.893, 6.11], [1.87, 5.605, 8.426], [2.647, 4.184, 8.436], [4.549, 8.046, 6.448], [10.038, 4.964, 7.422], [6.854, 2.463, 9.611], [8.577, 5.327, 12.504], [6.23, 6.742, 9.887], [0.224, 9.252, 5.646], [7.559, 7.709, 9.777], [6.677, 8.81, 7.561], [4.574, 1.581, 10.576], [1.114, 0.074, 6.099], [10.056, 5.0, 5.791], [2.691, 8.866, 8.352], [0.391, 0.531, 7.467], [4.251, 2.877, 13.788], [2.989, 1.866, 10.28], [0.072, 7.45, 7.766], [1.223, 1.496, 5.318], [10.377, 6.024, 9.989], [10.054, 0.412, 12.401], [8.544, 4.627, 5.286], [2.348, 9.771, 9.601], [0.797, 4.043, 5.31], [1.816, 1.494, 11.455], [3.434, 2.932, 5.602], [6.638, 10.277, 9.627], [5.918, 7.465, 7.08], [4.088, 4.281, 7.701], [10.306, 6.548, 5.308], [2.64, 0.974, 14.702], [8.363, 1.619, 7.652], [0.286, 5.98, 8.447], [10.066, 2.898, 11.796], [2.669, 10.062, 6.152], [5.858, 3.062, 14.076], [9.507, 0.617, 8.274], [7.537, 9.067, 8.907], [5.611, 6.534, 8.372], [2.092, 7.518, 6.139], [8.942, 9.605, 8.379], [4.738, 3.371, 6.504], [6.901, 1.11, 11.794], [9.976, 1.153, 9.783], [7.131, 2.637, 8.042], [1.788, 3.089, 7.564], [9.447, 6.675, 14.767], [5.706, 2.26, 7.275], [6.842, 6.506, 6.142], [5.163, 7.509, 10.805], [6.381, 6.42, 13.334], [0.088, 1.484, 11.272], [4.129, 8.444, 11.553], [3.646, 9.611, 10.553], [2.791, 3.447, 9.892], [2.806, 7.707, 12.092], [4.579, 9.409, 12.783], [1.08, 9.244, 10.413], [9.667, 9.722, 13.461], [9.705, 5.48, 13.697], [1.808, 2.898, 5.926], [3.081, 8.616, 6.786], [0.386, 8.66, 13.191], [2.519, 9.495, 22.477], [9.522, 0.989, 18.742], [6.019, 9.493, 22.473], [2.54, 8.798, 14.985], [0.791, 7.33, 18.267], [9.546, 8.572, 18.672], [4.27, 3.095, 22.039], [0.397, 3.607, 17.398], [4.203, 1.753, 18.267], [9.701, 4.19, 14.703], [4.244, 5.55, 16.977], [4.272, 4.565, 20.648], [7.772, 4.564, 20.658], [6.188, 4.647, 17.114], [2.528, 7.052, 22.422], [2.782, 8.337, 17.968], [0.769, 4.568, 20.661], [7.769, 3.091, 22.044], [0.605, 8.659, 16.746], [6.026, 0.624, 18.82], [9.519, 7.051, 22.429], [4.237, 7.024, 18.384], [0.917, 1.955, 18.402], [5.994, 9.105, 15.141], [7.64, 6.094, 16.658], [2.435, 5.922, 18.828], [2.523, 4.244, 22.469], [7.773, 1.839, 20.458], [6.178, 9.873, 16.916], [4.278, 7.093, 20.463], [0.762, 1.842, 20.463], [2.626, 3.163, 18.539], [6.022, 5.682, 20.946], [0.767, 9.813, 20.664], [7.772, 7.091, 20.467], [6.471, 1.635, 14.452], [4.268, 9.813, 20.657], [9.517, 4.242, 22.477], [9.564, 4.932, 16.6], [2.387, 4.477, 17.01], [4.271, 8.344, 22.05], [2.393, 9.862, 16.568], [0.769, 8.347, 22.057], [9.519, 5.683, 20.953], [2.508, 0.628, 18.836], [6.021, 1.799, 22.409], [7.77, 8.343, 22.053], [4.268, 1.838, 20.458], [0.846, 0.716, 16.862], [7.772, 9.811, 20.659], [6.021, 7.049, 22.423], [9.577, 10.018, 16.999], [0.768, 3.095, 22.047], [5.824, 3.064, 18.286], [6.02, 0.427, 20.94], [0.772, 7.094, 20.472], [9.517, 9.494, 22.481], [2.518, 0.43, 20.946], [6.017, 4.241, 22.47], [7.872, 7.358, 18.331], [6.113, 5.9, 18.844], [8.141, 3.665, 17.418], [9.532, 6.003, 18.595], [2.518, 1.803, 22.414], [9.518, 0.431, 20.947], [7.624, 1.977, 18.364], [2.522, 5.684, 20.947], [4.289, 10.645, 16.938], [9.516, 1.8, 22.42], [7.747, 0.694, 16.872], [5.861, 8.297, 18.131], [8.133, 2.516, 12.234], [9.976, 4.639, 11.183], [8.18, 9.071, 13.257], [3.835, 2.717, 16.443], [7.436, 7.537, 14.779], [6.388, 10.344, 13.395], [6.548, 3.746, 12.738], [9.696, 10.221, 14.983], [7.995, 8.651, 16.73], [0.796, 3.588, 13.538], [0.831, 7.367, 11.473], [0.543, 5.605, 12.83], [0.848, 7.654, 15.036], [2.398, 9.837, 13.243], [6.103, 4.127, 15.254], [0.931, 5.994, 16.671]]}, "run_times": ["melt and quench of 2 cells with the learned potential PET-MAD, 64 runs (160 atoms): 1,886 to 5,383 s each on 4 vCPUs (AMD EPYC, Intel Xeon).", "r²SCAN relaxation, 128 runs (160 atoms): 102 to 1,441 s each on 16 vCPUs (AMD EPYC, Intel Xeon).", "HSE06 single point, 4 runs (160 atoms): 375 to 519 s each on 16 vCPUs (AMD EPYC)."]}